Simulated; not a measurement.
{"formula": "Ca5ZnO6", "space_group": "C2/m", "property": "orbital make-up of the electronic states", "method": {"name": "r²SCAN, with Löwdin's projections of the states", "program": "our DFT code", "known_error": "In our tests on 61 crystals, our DFT code and VASP agreed within 0.05 eV on a centre and 1 point on a share nine times in ten, but another choice of orbitals often changes a share by 10 to 60% of itself, and typically moves a centre by 0.1 eV, or by 0.3 for an early metal's d and 0.7 for a metal's p."}, "notes": ["Our DFT code projects the states on free atoms' orbitals, made orthogonal by Löwdin's method, and our own script averages over energy, so counts and shares are approximate.", "A shell's centre is the mean energy of the middle 80% of its filled states, over all its element's atoms, and its marks are the means around their 10% and 90% points. Its count includes its share of the bonds, so a formally empty shell has one too.", "What a shell has below the lowest energy that is counted, as in the 2s bands of N, O and F, is left out, so its count can be short.", "In our tests against measurement (in arXiv:1505.05245 and arXiv:2007.11150), r²SCAN put the d states of Zn and Cd 1.6 to 3.2 eV too high.", "Energies are from the valence-band top, and states are counted down to −12 eV, or −17 for Zn 3d. A shell may have gaps between its marks, so its centre is a mean and needn't be a level. Weight in a distant band can pull a mark far out, and the centre too.", "The shares of the highest filled and the lowest empty state are means over any states that are degenerate with them. Those within 0.3 eV can differ, since a flatter band nearby can outweigh that state.", "The empty d shell of Ca is projected on for the shares, and not for the counts.", "The d shell of Ca is wide enough to take in part of the neighbours' states, so its weight in the filled states can be too high.", "The remaining notes are on the crystal's structure and ground state.", "The gap in r²SCAN is typically 20 to 30% too narrow, by our tests."], "caution": "Some of these results are doubtful; see the notes after them.", "structure": {"cell": {"a": 5.769, "b": 10.009, "c": 5.758, "beta": 109.37}, "sites": [["Ca", "2a", 0, 0, 0], ["Ca", "4g", 0, 0.3361, 0], ["Ca", "4h", 0, 0.1672, 0.5], ["Zn", "2d", 0, 0.5, 0.5], ["O", "4i", 0.2589, 0, 0.7417], ["O", "8j", 0.2444, 0.3381, 0.7465]], "relaxed_in": "r²SCAN", "starting_structure": "a calculated one from the Alexandria database"}, "values": {"filled_shells": {"Zn 3d": {"electrons_per_atom": 10.0, "centre_eV": -4.46, "lower_mark_eV": -4.6, "upper_mark_eV": -3.7}, "O 2p": {"electrons_per_atom": 5.4, "centre_eV": -1.1, "lower_mark_eV": -2.4, "upper_mark_eV": -0.3}}, "shares_within_0.3_eV_of_the_valence_band_top_percent": {"O 2p": 88, "Zn 3d": 5, "Ca 3d": 4, "the rest": 3}, "shares_within_0.3_eV_of_the_conduction_band_bottom_percent": {"O 2p": 9, "Ca 3d": 3, "the rest": 88}, "shares_of_the_highest_filled_state_percent": {"O 2p": 98, "the rest": 2}, "shares_of_the_lowest_empty_state_percent": {"O 2p": 6, "Ca 3d": 3, "the rest": 92}}, "ground_state": {"method": "r²SCAN", "program": "our DFT code", "energy_above_hull_meV_per_atom": 58, "magnetic_order": "none"}, "notes_on_the_results": {"notes": ["The rest of the states lies in shells that aren't named, such as most elements' outer s, or in no orbital, as between the atoms. At the conduction-band bottom it is so large that the named shells are a poor description. Most metals' empty p shells aren't projected on, so their neighbours' counts and shares take in part of that weight."]}, "run_times": {"this_property": ["Our DFT code, r²SCAN single point with density of states, 2 runs (12 atoms, 180 k-points, 1,440-point k-mesh for the density of states): 22 s each on 16 vCPUs (AMD EPYC).", "Of these, the runs added for the analysis of the shells (methods run: r²SCAN) used 5.9 vCPU-minutes.", "Of these, the runs added for the analysis of the band edges (methods run: r²SCAN) used 5.9 vCPU-minutes.", "A calculation may also rest on runs that weren't added for it."]}}